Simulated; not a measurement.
{"formula": "BaCa2MgCu", "space_group": "P4/mmm", "property": "plasma frequency and Fermi velocity", "method": {"name": "r²SCAN", "program": "The DFT code and BoltzTraP2 26.3.1", "known_error": "In our tests on 28 metals, its plasma frequencies missed the measured ones by 13% in the median and were mostly too high, most of all in the magnets Fe and FeSn, at 1.7 and 2.6 times the measured."}, "notes": ["BoltzTraP2 interpolated the bands from 295 irreducible k-points. The sums over the Fermi surface are at 300 K, without spin–orbit coupling. The plasma frequency is Drude's, unscreened. All electrons are taken to have one mean free path λ, which isn't calculated. Correlations that make electrons heavier are left out.", "These are the figures of the magnetic order that is given, and can change much with that order.", "The remaining notes are on the crystal's structure and ground state.", "r²SCAN can give a metal moments that are too large, or that the real one lacks, and can choose the wrong order."], "caution": "The crystal's structure or ground state is in some doubt; see the notes after the results.", "structure": {"cell": {"a": 5.678, "c": 5.324}, "sites": [["Ba", "1a", 0, 0, 0], ["Ca", "2e", 0, 0.5, 0.5], ["Mg", "1c", 0.5, 0.5, 0], ["Cu", "1d", 0.5, 0.5, 0.5]], "relaxed_in": "r²SCAN", "starting_structure": "a calculated one from the Alexandria database"}, "values": {"plasma_frequency_eV": 2.77, "rms_fermi_velocity_1e5_m_per_s": 3.69, "resistivity_times_mean_free_path_1e-16_ohm_m2": 26.4, "lowest_plasma_frequency_eV": 2.75, "highest_plasma_frequency_eV": 2.8, "resistivity_times_mean_free_path_along_best_axis_1e-16_ohm_m2": 22.7, "resistivity_times_mean_free_path_along_worst_axis_1e-16_ohm_m2": 28.7, "spin_polarisation_of_current_percent": -18}, "ground_state": {"method": "r²SCAN", "program": "dft", "energy_above_hull_meV_per_atom": 93, "magnetic_order": "ferromagnetic", "kind_of_order_is_decided_in_this_method": false}, "notes_on_the_results": {"notes": ["The plasma frequency is 2.75 eV in the ab plane and 2.80 along c, with a root mean square of 2.77.", "The resistivity times λ is 28.7 × 10⁻¹⁶ Ω m² in the ab plane and 22.7 along c, with a harmonic mean of 26.4.", "The mean plasma frequency is 1.77 eV for the majority spin and 2.12 eV for the minority spin, which add in squares. In these sums the two spins have 0.26 and 0.48 states per eV and atom, with root-mean-square velocities of 4.00 and 3.51 × 10⁵ m/s. With one relaxation time, the current's spin polarisation is 18%, in favour of the minority spin.", "The remaining notes are on the crystal's structure and ground state.", "The magnetic order is undecided, since the lowest states are too close to rank with confidence."]}, "run_times": {"this_property": ["r²SCAN single point with band energies (5 atoms, 500 k-points, bands at 54 k-points, spin-polarised): 46 s on 4 vCPUs (AMD EPYC).", "r²SCAN single point with band energies, 4 runs (5 atoms, 500 k-points, spin-polarised): from 19 s (bands at 295 k-points) to 64 s (bands at 320 k-points) on 16 vCPUs, summing to 2.8 min.", "BoltzTraP2, band interpolation and Boltzmann transport, 3 runs (5 atoms, 10 bands): from 6 s (54 irreducible k-points) to 7 s (295 irreducible k-points) on 4 vCPUs (AMD EPYC), summing to 20 s.", "Together these used 50 vCPU-minutes."]}}